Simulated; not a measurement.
{"reaction": "GaMe2(NEtMe) → GaHMe2 + MeN=CHMe", "what": "β-Hydride elimination from NEtMe in (ethylmethylamido)dimethylgallium, in the gas", "ligands": {"Me": "methyl", "NEtMe": "ethylmethylamido"}, "about": "Each species is calculated as one uncharged molecule in vacuum, in its lowest form found, whatever its form in a real solid, liquid or vapour. Molecules are chosen to fill series, and some have never been made.", "series": ["β-Hydride elimination from NEtMe in MMe2(NEtMe), in the gas", "β-Hydride elimination from X in GaMe2X, in the gas", "β-Hydride elimination from NEtMe in Ga(NEtMe)Z2, in the gas"], "method": {"program": "The DFT code, in Gaussian basis sets, with all electrons and scalar relativity (X2C).", "structures": "Shapes, conformers and spins were searched with the learned potential OrbMol-v2. The lowest few of each spin were then relaxed in PBE0-D3(BJ), which also gave the harmonic vibrations. That used x2c-TZVPPall on C and H, and the energies' basis on other atoms.", "energies": "Single points on those structures, each with a search for lower electronic states, in x2c-TZVPPall (quadruple zeta from K on) with added diffuse functions, and with no counterpoise correction. Open shells are unrestricted, and so is a singlet where that lowers it. Each species has the spin that is lowest in ωB97M-V, which is the main method. ωB97M(2) is a double hybrid.", "CCSD(T)": "On restricted Hartree–Fock orbitals, in x2c-TZVPPall, plus MP2's change on going to x2c-QZVPPall with added diffuse functions. Hf to Hg instead have cc-pwCVTZ-PP and cc-pwCVQZ-PP, with core potentials. The valence is correlated, with any shells just under it, and the rest is frozen. It isn't extrapolated to a complete basis.", "thermal_terms": "An ideal gas at 1 bar, of rigid rotors with PBE0-D3(BJ)'s unscaled harmonic vibrations. The entropy of modes under about 100 cm⁻¹ is damped by Grimme's formula. Only one conformer counts, so entropies and free energies of floppy molecules are rough. All the methods share these terms, and the spin–orbit shift.", "charges_and_bond_orders": "Intrinsic charges and spin populations come from the DFT code's own form of intrinsic atomic orbitals, and bond orders are Wiberg–Mayer indices in similar orbitals.", "spin_orbit_coupling": "Only degenerate radicals' first-order lowering is counted, from their PBE0 orbitals, or for a free atom from the DFT code's built-in PBE atom."}, "check_against_measurements": "This kind of step is unchecked, as the check had no such case. On 16 measured enthalpies of reductive elimination (of H2, CH4, SiH4 or a halogen, mostly from groups 13 and 14), ωB97M-V is off by a mean of 11 kJ/mol (3.7%), and passes the marks that were set beforehand.", "check_of_the_search": "Of 139 random reactions that were searched again, with 2.5 times the effort and other random starts, 0 of 263 species and 2 of 32 saddles came out over 4 kJ/mol lower. The largest fall in a barrier was 41 kJ/mol (13%). The reaction enthalpies moved by a mean of 0.1 kJ/mol (0.04%). That leaves out 1 whose repeat hadn't ended.", "products_less_reactants": {"enthalpy_at_298_K_kJ_per_mol": {"ωB97M-V": 121.2, "PBE0-D3(BJ)": 129.1, "r²SCAN-D4": 124.1, "ωB97M(2)": 126.7, "CCSD(T)": 128.2}, "agreement": "The 5 values agree on its sign. They span 8 kJ/mol, or 7% of ωB97M-V's.", "its_parts_kJ_per_mol": {"ωB97M-V electronic energy": 141.0, "spin–orbit shift": 0.0, "PBE0-D3(BJ) zero-point energy": -21.4, "heating to 298 K": 1.6}, "PBE0-D3(BJ)_entropy_at_298_K_J_per_mol_K": 167, "ωB97M-V_Gibbs_energy_at_1_bar_kJ_per_mol": {"298 K": 71, "500 K": 36, "700 K": 0}, "D3(BJ)_dispersion's_part_of_PBE0's_value_kJ_per_mol": 13.9}, "barrier": {"path": "One step, in the reactant's spin, in which a hydrogen moves from the ligand's β carbon to the centre, through a four-membered ring. No other mechanism was searched, and one may be faster.", "search": "It's the lowest found in 16 tries with the learned potential OrbMol-v2, refined in PBE0-D3(BJ). Only the potential's own saddle, which lies close by, was followed downhill to both sides.", "check_against_measurements": "This reaction counts as unchecked, as the check had too few cases like it. A check on 9 measured activation energies (of β-hydride elimination from alkyls of B, Al and Ga, and of the decay of SiH4, Si2H6 and GeH4) missed its marks, as only 5 gave a saddle in PBE0. With ωB97M-V added for such saddles, 9 of the same cases give one, and ωB97M-V is off by a mean of 10 kJ/mol (6.3%), and most on Si2H6, whose saddle lies under its products. Its changes between like molecules are 83% off, and too few are clear for a verdict.", "from_the_separate_reactants_to_the_saddle_without_tunnelling": {"enthalpy_at_298_K_kJ_per_mol": {"ωB97M-V": 149.8, "PBE0-D3(BJ)": 145.8, "r²SCAN-D4": 133.0, "ωB97M(2)": 152.2, "CCSD(T)": 151.2}, "agreement": "The 5 values agree on its sign. They span 19 kJ/mol, or 13% of ωB97M-V's.", "its_parts_kJ_per_mol": {"ωB97M-V electronic energy": 165.8, "spin–orbit shift": 0.0, "PBE0-D3(BJ) zero-point energy": -14.1, "heating to 298 K": -1.8}, "PBE0-D3(BJ)_entropy_at_298_K_J_per_mol_K": -16, "ωB97M-V_Gibbs_energy_at_1_bar_kJ_per_mol": {"298 K": 155, "500 K": 156, "700 K": 157}, "D3(BJ)_dispersion's_part_of_PBE0's_value_kJ_per_mol": -2.5}, "saddle_in_PBE0-D3(BJ)": {"imaginary_wavenumber_cm⁻¹": 597, "breaking": [{"bond": "C–H", "length_Å": 1.7, "order": 0.28}, {"bond": "Ga–N", "length_Å": 2.085, "order": 0.47}], "forming": [{"bond": "Ga–H", "length_Å": 1.701, "order": 0.53}], "moving_hydrogen's_intrinsic_charge_e": -0.14, "centre's_intrinsic_charge_e": 0.77, "atoms_Å": "Ga 0.000 0.000 0.000; C -0.141 -1.710 0.943; H -1.114 -1.784 1.431; H -0.050 -2.534 0.234; H 0.628 -1.822 1.708; C -1.397 1.287 -0.475; H -2.078 0.855 -1.212; H -0.981 2.208 -0.880; H -1.976 1.535 0.416; C 3.015 -0.714 -0.192; C 2.120 0.246 -0.908; N 1.167 -0.220 -1.714; C 0.778 0.669 -2.796; H 3.799 -1.017 -0.893; H 3.479 -0.255 0.680; H 2.472 -1.609 0.106; H 2.562 1.226 -1.119; H 1.374 0.879 0.482; H 0.826 1.732 -2.526; H 1.436 0.513 -3.657; H -0.240 0.449 -3.116"}}, "rates": {"method": "Transition-state theory for this one path, with no tunnelling or recrossing. It's capped where the step or its reverse would outrun the collisions of hard spheres 5 Å across. It's the forward rate alone, in the high-pressure limit, so a small molecule at a reactor's pressure can be far slower, and a surface far faster. The rates aren't checked against measurements, and an error of 10 kJ/mol changes one 8-fold at 300 °C. The methods share their entropies, whose error can be tenfold too, and isn't in the spread.", "200 °C": {"log10_of_the_rate_per_s": {"ωB97M-V": -4.2, "PBE0-D3(BJ)": -3.8, "r²SCAN-D4": -2.3, "ωB97M(2)": -4.5, "CCSD(T)": -4.3}, "spread_across_methods_in_powers_of_ten": 2.1, "in_ωB97M-V": {"set_by": "the saddle", "ΔH_kJ_per_mol": 150, "log10_of_the_prefactor_of_exp(−ΔH/RT)_per_s": 12.3}}, "300 °C": {"log10_of_the_rate_per_s": {"ωB97M-V": -1.2, "PBE0-D3(BJ)": -0.8, "r²SCAN-D4": 0.4, "ωB97M(2)": -1.4, "CCSD(T)": -1.3}, "spread_across_methods_in_powers_of_ten": 1.7, "in_ωB97M-V": {"set_by": "the saddle", "ΔH_kJ_per_mol": 149, "log10_of_the_prefactor_of_exp(−ΔH/RT)_per_s": 12.5}}, "400 °C": {"log10_of_the_rate_per_s": {"ωB97M-V": 1.0, "PBE0-D3(BJ)": 1.3, "r²SCAN-D4": 2.3, "ωB97M(2)": 0.8, "CCSD(T)": 0.9}, "spread_across_methods_in_powers_of_ten": 1.5, "in_ωB97M-V": {"set_by": "the saddle", "ΔH_kJ_per_mol": 149, "log10_of_the_prefactor_of_exp(−ΔH/RT)_per_s": 12.6}}}, "species": [{"species": "GaMe2(NEtMe)", "name": "(ethylmethylamido)dimethylgallium", "formula": "C5H14GaN", "spin": "singlet", "starts_relaxed": {"by the learned potential": 32, "by DFT, until clearly higher": 2}, "in_PBE0-D3(BJ)": {"bonds_to_the_centre": [{"ligand": "Me", "count": 2, "distances_Å": {"Ga–C": 1.956}, "bond_order": 0.89, "relaxed_force_constant_N_per_m": 234, "ligand's_intrinsic_charge_e": -0.3}, {"ligand": "NEtMe", "count": 1, "distances_Å": {"Ga–N": 1.825}, "bond_order": 1.0, "relaxed_force_constant_N_per_m": 348, "ligand's_intrinsic_charge_e": -0.29}], "angles_degrees": {"C–Ga–C": [128], "C–Ga–N": [116]}, "centre's_charge_e": {"intrinsic": 0.89, "Bader": 1.4}, "dipole_moment_D": 0.09, "highest_filled_level_eV": -5.98, "orbital_gap_eV": 5.65, "zero_point_energy_kJ_per_mol": 477.7, "entropy_at_298_K_J_per_mol_K": 449, "strongest_harmonic_infrared_bands_[cm⁻¹,km/mol]": [[598, 76], [768, 66], [1042, 82], [2974, 194], [3121, 69]], "atoms_Å": "Ga 0.000 0.000 0.000; C -1.634 1.010 -0.369; H -2.467 0.660 0.241; H -1.483 2.072 -0.165; H -1.916 0.916 -1.420; C 0.256 -1.429 1.312; H 0.942 -1.106 2.099; H 0.689 -2.315 0.844; H -0.687 -1.713 1.780; C 3.104 -1.139 -1.989; C 2.741 -0.210 -0.838; N 1.467 0.454 -0.986; C 1.452 1.484 -1.992; H 4.075 -1.609 -1.815; H 2.355 -1.926 -2.094; H 3.163 -0.602 -2.937; H 3.536 0.543 -0.721; H 2.730 -0.788 0.091; H 2.227 2.240 -1.802; H 1.620 1.097 -3.005; H 0.488 1.995 -1.998"}}, {"species": "GaHMe2", "name": "hydridodimethylgallium", "formula": "C2H7Ga", "spin": "singlet", "starts_relaxed": {"by the learned potential": 16, "by DFT, until clearly higher": 1}, "in_PBE0-D3(BJ)": {"bonds_to_the_centre": [{"ligand": "H", "count": 1, "distances_Å": {"Ga–H": 1.565}, "bond_order": 0.92, "relaxed_force_constant_N_per_m": 216, "ligand's_intrinsic_charge_e": -0.18}, {"ligand": "Me", "count": 2, "distances_Å": {"Ga–C": 1.959}, "bond_order": 0.9, "relaxed_force_constant_N_per_m": 232, "ligand's_intrinsic_charge_e": -0.31}], "angles_degrees": {"C–Ga–C": [121], "C–Ga–H": [119, 121]}, "centre's_charge_e": {"intrinsic": 0.8, "Bader": 1.27}, "dipole_moment_D": 0.6, "highest_filled_level_eV": -7.66, "orbital_gap_eV": 6.71, "zero_point_energy_kJ_per_mol": 203.4, "entropy_at_298_K_J_per_mol_K": 322, "strongest_harmonic_infrared_bands_[cm⁻¹,km/mol]": [[562, 59], [742, 66], [774, 87], [785, 68], [1936, 252]], "atoms_Å": "Ga 0.000 0.000 0.000; H -0.728 -0.701 -1.194; C -0.980 1.199 1.199; H -0.917 0.829 2.226; H -0.518 2.190 1.194; H -2.031 1.305 0.932; C 1.911 -0.339 0.271; H 2.302 0.150 1.163; H 2.475 0.019 -0.595; H 2.100 -1.412 0.346"}}, {"species": "MeN=CHMe", "name": "N-methylethanimine", "formula": "C3H7N", "smiles": "CC=NC", "spin": "singlet"}], "run_times": ["search over shapes, conformers and spins, with the learned potential OrbMol-v2, 3 runs (10 to 21 atoms): 19 to 104 s each on 4 vCPUs (AMD EPYC, Intel Xeon).", "PBE0-D3(BJ) relaxations and vibrations, in the DFT code (21 atoms): 196 s on 8 vCPUs (AMD EPYC).", "single points in four functionals, with PBE0's charges and bond orders, in the DFT code, 2 runs (21 atoms): 119 s each on 8 vCPUs (AMD EPYC).", "PBE0-D3(BJ) relaxations and vibrations, in the DFT code, 2 runs (10 to 11 atoms): 15 to 68 s each on 4 vCPUs (AMD EPYC).", "single points in four functionals, with PBE0's charges and bond orders, in the DFT code, 2 runs (10 to 11 atoms): 34 to 46 s each on 4 vCPUs (AMD EPYC).", "CCSD(T) in a triple-zeta basis, and MP2 in a quadruple-zeta one, in the DFT code, 2 runs (21 atoms): 433 to 463 s each on 16 vCPUs (AMD EPYC).", "CCSD(T) in a triple-zeta basis, and MP2 in a quadruple-zeta one, in the DFT code, 2 runs (10 to 11 atoms): 12 to 27 s each on 8 vCPUs (AMD EPYC).", "search for the saddle point, with the learned potential OrbMol-v2 (21 atoms): 297 s on 4 vCPUs (AMD EPYC).", "PBE0-D3(BJ) saddle search and vibrations, in the DFT code (21 atoms): 141 s on 8 vCPUs (AMD EPYC)."]}